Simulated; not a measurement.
{"formula": "LaIn2Ga", "space_group": "P4/mmm", "property": "plasma frequency and Fermi velocity", "method": {"name": "r²SCAN", "program": "The DFT code and BoltzTraP2 26.3.1", "known_error": "In our tests on 28 metals, its plasma frequencies missed the measured ones by 13% in the median and were mostly too high, most of all in the magnets Fe and FeSn, at 1.7 and 2.6 times the measured."}, "notes": ["BoltzTraP2 interpolated the bands from 1200 irreducible k-points. The sums over the Fermi surface are at 300 K, without spin–orbit coupling. The plasma frequency is Drude's, unscreened. All electrons are taken to have one mean free path λ, which isn't calculated. Correlations that make electrons heavier are left out."], "values": {"plasma_frequency_eV": 5.73, "rms_fermi_velocity_1e5_m_per_s": 7.97, "resistivity_times_mean_free_path_1e-16_ohm_m2": 12.8, "lowest_plasma_frequency_eV": 5.1, "highest_plasma_frequency_eV": 6.02, "resistivity_times_mean_free_path_along_best_axis_1e-16_ohm_m2": 11.7, "resistivity_times_mean_free_path_along_worst_axis_1e-16_ohm_m2": 15.8}, "structure": {"cell": {"a": 4.598, "c": 4.809}, "sites": [["La", "1a", 0, 0, 0], ["In", "2e", 0, 0.5, 0.5], ["Ga", "1c", 0.5, 0.5, 0]], "relaxed_in": "r²SCAN", "starting_structure": "a calculated one from the Alexandria database"}, "ground_state": {"method": "r²SCAN", "program": "dft", "energy_above_hull_meV_per_atom": 92, "magnetic_order": "none"}, "notes_on_the_results": {"notes": ["The plasma frequency is 6.02 eV in the ab plane and 5.10 along c, with a root mean square of 5.73. On their own k-mesh, these sums have 0.50 states per eV and atom at the Fermi level.", "The resistivity times λ is 11.7 × 10⁻¹⁶ Ω m² in the ab plane and 15.8 along c, with a harmonic mean of 12.8."]}, "run_times": {"this_property": ["r²SCAN single point with band energies, 6 runs (4 atoms, 432 k-points): from 10 s (bands at 80 k-points) to 17 s (bands at 462 k-points) on 4 vCPUs (AMD EPYC), summing to 86 s.", "r²SCAN single point with band energies (4 atoms, 432 k-points, bands at 1,200 k-points): 10 s on 16 vCPUs (AMD EPYC).", "BoltzTraP2, band interpolation and Boltzmann transport, 4 runs (4 atoms, 3 bands): from 10 s (80 irreducible k-points) to 18 s (1,200 irreducible k-points) on 4 vCPUs (AMD EPYC), summing to 48 s.", "Together these used 12 vCPU-minutes."]}}